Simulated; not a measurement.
{"formula": "Cs2BeP2Se6", "space_group": "C2/c", "property": "relaxed structure and formation energy", "method": {"name": "r²SCAN+rVV10", "program": "dft"}, "notes": ["The hull is built from a list of measured and predicted phases of these elements, in the same method. Most of those were relaxed by a learned potential and then loosely by DFT, which in a few left the potential's cell as it was.", "A label such as Se1 counts that element's sites, in the structure's order.", "The gap in r²SCAN+rVV10 is typically 20 to 30% too narrow, by our tests."], "caution": "Some of these results are doubtful; see the notes after them.", "structure": {"cell": {"a": 9.075, "b": 12.127, "c": 12.22, "beta": 108.92}, "sites": [["Cs", "8f", 0.0485, 0.1518, 0.0982], ["Be", "4e", 0, 0.5394, 0.25], ["P", "8f", 0.1246, 0.4728, 0.5348], ["Se", "8f", 0.1007, 0.3401, 0.6526], ["Se", "8f", 0.1686, 0.4178, 0.375], ["Se", "8f", 0.216, 0.0976, 0.8718]], "relaxed_in": "r²SCAN+rVV10", "before_relaxation": {"source": "a guess, made by putting other elements into another crystal's structure, and relaxing or resizing it with learned potentials", "space_group": "P-1", "cell": {"a": 7.822, "b": 7.878, "c": 12.246, "alpha": 97.68, "beta": 103.74, "gamma": 108.88}, "sites": [["Cs", "2i", 0.1021, 0.3058, 0.4038], ["Cs", "2i", 0.225, 0.3874, 0.0919], ["Be", "2i", 0.4691, 0.0403, 0.7488], ["P", "2i", 0.3451, 0.9081, 0.9628], ["P", "2i", 0.3937, 0.8535, 0.4681], ["Se", "2i", 0.1155, 0.8286, 0.3726], ["Se", "2i", 0.2475, 0.9142, 0.119], ["Se", "2i", 0.2537, 0.0663, 0.8393], ["Se", "2i", 0.2944, 0.6347, 0.8723], ["Se", "2i", 0.4095, 0.7603, 0.6322], ["Se", "2i", 0.4662, 0.2577, 0.6458]]}}, "values": {"formation_energy_eV_per_atom": -0.793, "energy_above_hull_meV_per_atom": 0, "cohesive_energy_eV_per_atom": 3.41, "band_gap_eV": 2.0, "gap_is_direct": false, "least_direct_gap_eV": 2.04, "density_g_per_cm3": 4.23, "volume_Å3_per_atom": 28.91, "magnetic_order": "none", "dimensions_of_bonding": 3, "is_polar": false, "nearest_neighbours_Å": {"P–Se": 2.15, "Be–Se": 2.26, "Cs–Se": 3.62}, "neighbours": {"Cs": "10 Se at 3.62 to 4.40 Å, 2 Cs at 4.08 and 4.33 Å and 1 Be at 4.14 Å [1 more Se at 4.54 Å]", "Be": "4 Se (2 at 2.26 and 2 at 2.31 Å) [BeSe₄ tetrahedron, angles 99 to 118°]", "P": "3 Se (1 at 2.15 and 2 at 2.22 Å) and 1 P at 2.24 Å", "Se1": "1 P at 2.22 Å, 1 Be at 2.26 Å and 2 Cs at 3.62 and 3.71 Å", "Se2": "1 P at 2.22 Å, 1 Be at 2.31 Å and 3 Cs (1 at 3.73, 1 at 3.77 and 1 at 3.85 Å)", "Se3": "1 P at 2.15 Å and 4 Cs at 3.62 to 4.40 Å"}, "shortest_distances_of_other_pairs_Å": {"Cs–P": 3.97}, "lowest_mixture_of_other_formulas": [{"formula": "Cs5P5Se12", "space_group": "P-4", "share_of_atoms": 0.667, "formation_energy_eV_per_atom": -0.747}, {"formula": "BeSe", "space_group": "F-43m", "share_of_atoms": 0.182, "formation_energy_eV_per_atom": -0.943, "structure_is_from": "the Materials Project"}, {"formula": "CsPSe3", "space_group": "P3_121", "share_of_atoms": 0.151, "formation_energy_eV_per_atom": -0.675, "structure_is_by_analogy": true}], "energy_above_that_mixture_meV_per_atom": -21}, "notes_on_the_results": {"notes": ["DFT reaches this structure both by itself and after a learned potential has taken the relaxation's first steps. No distortion of lower symmetry was looked for, except any that an order of spins or orbitals brings, so the crystal may be unstable against one.", "The crystal's relaxation began in space group P-1 with 22 atoms in the primitive cell, and ended within 0.03 Å of the higher symmetry of space group C2/c.", "Through its 4 Se, Be shares corners with 4 P. Through its 3 Se, P shares corners with 2 Be. That count leaves out Cs.", "The formation energy is relative to bcc Cs, hcp Be, black P (measured enthalpies usually start from red P or else from white P, which lies higher) and trigonal Se.", "Another structure of this formula, one built by analogy with a form of Cs₂ZnP₂Se₆, in space group P-1, is level with the crystal, and has nearly the same volume.", "No moments survive from a start with parallel spins.", "The band gap is indirect, from the zone-boundary point k = (0.5, 0.5, 0) to Γ. The least direct gap lies at Γ. Here k is in the reciprocal axes of the conventional cell."], "on_the_method": {"known_error": "On compounds with a large volume per atom in our tests, it missed measured formation enthalpies by 0.06 eV per atom and volumes by 1.7% on average. Its competing phases and elements may have used any of our builds. Put on one zero, their energies agreed within 0.13 meV per atom in nine of ten, but about one magnetic run in fifty ended in another state."}}, "run_times": {"relaxation_and_ground_state": ["The learned potential PET-MAD, first guess at the structure, which DFT may not use (22 atoms): 18 s on 4 vCPUs (Intel Xeon).", "r²SCAN+rVV10 single point, 2 runs (22 atoms, 18 k-points, spin-polarised): 19 to 26 s each on 16 vCPUs (Intel Xeon).", "r²SCAN+rVV10 relaxation, 4 runs (22 atoms): from 14 s (18 k-points, 2 steps) to 47 s (18 k-points, 9 steps) on 16 vCPUs (Intel Xeon), summing to 2.0 min.", "r²SCAN+rVV10 single point with band energies, 2 runs (22 atoms, 18 k-points): 33 s (bands at 51 k-points) and 37 s (bands at 87 k-points) on 16 vCPUs (Intel Xeon).", "Together these used 65 vCPU-minutes."]}}